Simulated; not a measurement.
{"formula": "Mg2Si", "space_group": "Fm-3m", "property": "point defect", "of": {"defect": "Li on Mg's site"}, "method": {"name": "r²SCAN supercell at one k-point, searched from several starting structures in PBEsol, corrected for its size, and set against HSE06's band edges, with the energies of the states that are stable or nearly so from a larger supercell of 108 atoms", "program": "VASP 6.6.1, with our DFT code for the band edges and the permittivity, and pydefect 0.10.1 for the correction", "known_error": "Twenty-four acceptors' levels were 0.26 eV from measured ones on average, and mostly too deep; formation energies were 0.5 eV off for Schottky and Frenkel pairs, nearly all in halides, and a like calculation of neutral oxygen vacancies was 0.8 eV off; those tests had no larger supercell, with which 21 acceptors' error fell from 0.22 to 0.16 eV."}, "notes": ["Charges from +1 to −1 were calculated, in a supercell of 48 atoms whose images lie 11.0 Å apart. There, at one mean-value k-point, away from Γ, VASP relaxed six defect structures with PBEsol, and then, with r²SCAN, the best at each charge that the defect held. A relaxation stops, often at its first step in the second functional, once it is predicted to gain under 4 meV more in the first or 8 meV in the second, and that gain is counted. One that runs out of steps may have up to 50 meV left. The size correction (after Kumagai and Oba) uses a static permittivity of 19.7.", "Aligned by the mean electrostatic potential, HSE06's valence-band top lies 0.18 eV below r²SCAN's, and its conduction-band bottom 0.06 eV below r²SCAN's, whose gap is 0.45 eV with the supercell's settings. Unless it is said below, a deep level stays put while those edges move, so its depth changes by that edge's shift.", "Only the nearest neighbours are listed, so longer bonds may be left out."], "caution": "The crystal's structure or ground state is in some doubt; see the notes after the results.", "structure": {"cell": {"a": 6.338}, "sites": [["Mg", "8c", 0.25, 0.25, 0.25], ["Si", "4a", 0, 0, 0]], "relaxed_in": "r²SCAN", "starting_structure": "a measured one from the Crystallography Open Database"}, "values": {"host_band_gap_eV": 0.56, "stable_charges": [0, -1], "transition_levels": [{"charges": "0/-1", "above_valence_band_eV": 0.03, "below_conduction_band_eV": 0.54, "kind": "shallow acceptor"}], "formation_energy_with_fermi_level_at_valence_band_top_eV": {"0": 0.47, "-1": 0.49}, "formation_energy_with_fermi_level_in_mid_gap_eV": 0.21, "growth_for_these_energies": {"favours_the_defect": "most", "chemical_potentials_from_elements_at_0_K_eV": {"Li": -0.38, "Mg": -0.28}, "in_equilibrium_with": ["solid Li₁₂Si₇ from the Materials Project", "solid Li₂MgSi from the Materials Project"]}}, "ground_state": {"method": "r²SCAN", "program": "our DFT code", "energy_above_hull_meV_per_atom": 0, "magnetic_order": "none"}, "notes_on_the_results": {"notes": ["With r²SCAN, VASP also relaxed the states that are stable or nearly so in a larger supercell, of 108 atoms whose images lie 14.2 Å apart, and corrected them likewise. That changed their energies by −0.04 eV at −1. The results include those changes, while the structures and any other state's energy are the first cell's. Counting from the valence-band top, the first cell alone gave (0/−1) shallow, about 0.025 eV from the valence-band top by a hydrogen-like model.", "The level (0/−1) is shallow: no deeper state of its hole was found by a search that began in PBEsol, and a hydrogen-like model with a calculated band mass of 0.71 free-electron masses binds it by roughly 0.025 eV.", "At a charge of −1, it has 4 Si at 2.77 Å and 6 Mg at 3.11 Å, where Mg had 4 Si at 2.74 Å and 6 Mg at 3.17 Å.", "With the Fermi level less than 0.07 eV below the conduction-band bottom its energy is below zero, so it would form until it had pushed the Fermi level back.", "The remaining notes are on the crystal's structure and ground state.", "In r²SCAN, a gap as narrow as this crystal's is often half the real one, or less."]}, "run_times": {"this_property": ["Our DFT code, r²SCAN single point (3 atoms, 5×5×5 k-mesh): 4 s on 4 vCPUs (AMD EPYC).", "Our DFT code, HSE06 single point with band energies (3 atoms, 6×6×6 k-mesh, bands at 1 k-point): 7 s on 16 vCPUs (AMD EPYC).", "Our DFT code, r²SCAN single point with band energies (3 atoms, 7×7×7 k-mesh, bands at 4 k-points): 4 s on 4 vCPUs (AMD EPYC).", "Our DFT code, r²SCAN DFPT Γ-point phonons, permittivity and Born charges with their ground state (3 atoms, 6×6×6 k-mesh, 9×9×9 k-mesh for the density and further k-points of its own for the field's response): 16 s on 4 vCPUs (AMD EPYC).", "pydefect, finite-size charge corrections, 6 runs: 2 to 3 s each on 4 vCPUs, summing to 17 s.", "Its runs, timed or not, include those on the perfect crystal, and any on an element, but not those behind its hull of competing phases."]}}